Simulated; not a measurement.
{"formula": "LaMgIn2Al", "space_group": "I-4m2", "property": "relaxed structure and formation energy", "method": {"name": "r²SCAN", "program": "dft", "known_error": "On alloys and other crystals with few anions or none in our tests, it missed measured formation enthalpies by 0.05 eV per atom and volumes by 1.5% on average. Its competing phases and elements may have used any of our builds. Put on one zero, their energies agreed within 0.13 meV per atom in nine of ten, but about one magnetic run in fifty ended in another state."}, "notes": ["A learned potential took the relaxation's first steps, and DFT finished it. No distortion of lower symmetry was looked for, except any that an order of spins or orbitals brings, so the crystal may be unstable against one.", "The hull is built from a list of measured and predicted phases of these elements, in the same method. Most of those were relaxed by a learned potential and then loosely by DFT, which in a few left the potential's cell as it was.", "The states at the Fermi level are averaged over about 0.1 eV.", "Our list of phases has no other structure of this formula, so none was compared."], "values": {"formation_energy_eV_per_atom": -0.415, "energy_above_hull_meV_per_atom": 47, "cohesive_energy_eV_per_atom": 3.22, "band_gap_eV": 0.0, "states_at_fermi_level_per_eV_per_atom": 0.54, "unenhanced_sommerfeld_coefficient_mJ_per_K2_per_mol_of_atoms": 1.26, "density_g_per_cm3": 5.53, "volume_Å3_per_atom": 25.2, "magnetic_order": "none", "dimensions_of_bonding": 3, "is_polar": false, "nearest_neighbours_Å": {"In–In": 2.77, "In–Al": 2.81, "Mg–In": 2.81, "La–In": 3.51}, "neighbours": {"La": "8 In at 3.51 Å, 4 Mg at 3.79 Å and 4 Al at 3.79 Å", "Mg": "4 In at 2.81 Å, 4 Al at 3.23 Å and 4 La at 3.79 Å [distorted cuboctahedron]", "In": "1 In at 2.77 Å, 2 Mg at 2.81 Å, 2 Al at 2.81 Å and 4 La at 3.51 Å", "Al": "4 In at 2.81 Å, 4 Mg at 3.23 Å and 4 La at 3.79 Å [distorted cuboctahedron]"}, "lowest_mixture_of_other_formulas": [{"formula": "LaIn3", "space_group": "P6_3/mmc", "share_of_atoms": 0.333, "formation_energy_eV_per_atom": -0.598, "structure_is_by_analogy": true}, {"formula": "LaAl3", "space_group": "P6_3/mmc", "share_of_atoms": 0.267, "formation_energy_eV_per_atom": -0.481, "structure_is_from": "the Materials Project"}, {"formula": "LaMg2In2", "space_group": "I4/mmm", "share_of_atoms": 0.25, "formation_energy_eV_per_atom": -0.46, "structure_is_from": "OQMD"}, {"formula": "Mg2In", "space_group": "P-62m", "share_of_atoms": 0.15, "formation_energy_eV_per_atom": -0.13, "structure_is_from": "the Materials Project"}], "energy_above_that_mixture_meV_per_atom": 47}, "structure": {"cell": {"a": 4.561, "c": 12.113}, "sites": [["La", "2a", 0, 0, 0], ["Mg", "2c", 0, 0.5, 0.25], ["In", "4e", 0, 0, 0.3858], ["Al", "2d", 0, 0.5, 0.75]], "relaxed_in": "r²SCAN", "before_relaxation": {"source": "a calculated one from the Alexandria database", "space_group": "I-4m2", "cell": {"a": 4.545, "c": 12.341}, "sites": [["La", "2a", 0, 0, 0], ["Mg", "2c", 0, 0.5, 0.25], ["In", "4e", 0, 0, 0.3867], ["Al", "2d", 0, 0.5, 0.75]]}}, "notes_on_the_results": {"notes": ["The formation energy is relative to double hcp La, hcp Mg, tetragonal In and fcc Al.", "No lower state came from starting with parallel or opposed spins."]}, "run_times": {"relaxation_and_ground_state": ["The learned potential PET-MAD, first guess at the structure, which DFT may not use (5 atoms): 19 s on 4 vCPUs (AMD EPYC).", "r²SCAN single point, 9 runs: from 9 s (5 atoms, 243 k-points, light settings) to 32 s (10 atoms, 128 k-points, spin-polarised, light settings) on 4 vCPUs (Intel Xeon), summing to 2.7 min.", "r²SCAN single point (10 atoms, 144 k-points, spin-polarised, light settings): 16 s on 16 vCPUs (Intel Xeon).", "r²SCAN relaxation (5 atoms, 288 k-points, 5 steps): 21 s on 4 vCPUs (Intel Xeon).", "r²SCAN relaxation (5 atoms, 800 k-points, 4 steps): 17 s on 16 vCPUs (Intel Xeon).", "r²SCAN single point with band energies (5 atoms, 400 k-points, bands at 153 k-points): 24 s on 4 vCPUs (Intel Xeon).", "Together these used 24 vCPU-minutes."]}}